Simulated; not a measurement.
{"title": "P₂(g) → P₂*, on InP(110)", "sort": "adsorption of a growth species", "process": "epitaxy on InP from the vapour, or its doping, pretreatment or contamination", "equation": "P₂(g) → P₂*", "surface": "InP(110): unreconstructed, and the face of cleavage rather than the usual one of growth. It is clean. In the equation, * marks a group on the surface.", "molecules": ["diphosphorus"], "series": [{"series": "adsorption of a growth species, as the reaction changes (crystal: InP; face: (110); cover: none)", "what_changes": "the reaction", "here": "P₂(g) → P₂*"}, {"series": "adsorption of a growth species, as the face changes (reaction: P₂(g) → P₂*; crystal: InP; cover: none)", "what_changes": "the face", "here": "(110)"}, {"series": "adsorption of a growth species, as the crystal changes (reaction: P₂(g) → P₂*; face: (110); cover: none)", "what_changes": "the crystal", "here": "InP"}], "method": {"slab": "The slab has 5 atomic layers, and was built at the bulk's r²SCAN+rVV10 lattice constants. Its lowest layer is held, as is the underside's ending of H. The top's reconstruction and cover were chosen, and weren't tested against others. For this record DFT relaxed all but the 24 held atoms of the slab's 72 (In₃₀P₃₀H₁₂), in a periodic cell of 12.49 by 11.77 Å at 90° (1.47 nm²) that is 25 Å high. Any DFT that went into making the slab beforehand, as for its lattice constants, was done in our DFT code, another plane-wave PAW code.", "dft": "Plane-wave PAW DFT in VASP 6.6.1, with a cutoff of 500 eV, a 2×2 mesh of k-points shifted from Γ by 0.5 and 0.5 of a step, Gaussian smearing of 0.02 eV and a dipole correction. Each gas is one molecule in a box, at the same cutoff. The PAW datasets are VASP's H_GW, In_d and P_h, whose projectors are applied in real space on slabs. Structures were converged on r²SCAN+rVV10's own forces, to 0.03 eV/Å unless a doubt says otherwise, by our optimiser, in which a learned potential only chooses the next point. Each energy is then a single point from a fresh start, with its total moment held at a whole number. Where a closed shell on a slab had orbitals that polarise easily, or a narrow gap, a start with opposed moments was tried too, and a triplet if that won, if the gap was narrow or, in r²SCAN+rVV10, if one atom had filled and empty levels close together. A molecule with a small gap was tried at other total moments. Other methods began from r²SCAN+rVV10's moments, and on a slab kept an open shell's total. The lowest state is given, and that search can miss a lower one. The values in HSE06-D3(BJ), rev-vdW-DF2 and RPBE are such single points on r²SCAN+rVV10's structures, and not those methods' own minima or saddles. RPBE has no dispersion term, so can put a state that dispersion binds, as it does a large adsorbed molecule, far too high. Short launches in RPBE start each run, seed its spins, and print the charges of r²SCAN+rVV10's orbitals, which they then hold still. Their energies and forces, of which VASP can warn, aren't used.", "search": "Where a state's sites or forms were searched, that was done with the potential PET-MAD (PET-MAD-S 1.6, learned from r²SCAN without spin), with D3(BJ) added. DFT relaxed the lowest few, and its lowest is given, passing over any that were seen to have split or swapped atoms. A lower form may exist. The potential also began with the molecule inside the surface's bonds, and from the forms that like molecules took on like faces."}, "known_errors": ["This sort of step hasn't been checked against measurements. Where 17 of our saddles' energies from the gas were set against experiments, mostly for small molecules on silicon and metals, r²SCAN+rVV10 was off by 0.38 eV on average (70% of their mean size), and too low in 16. On the same structures the error was 0.30 eV (55%) in rev-vdW-DF2, 0.28 eV (51%) in RPBE. These checks, and any counts of repeated searches, are from calculations in our DFT code, another code. On our DFT code's structures for 81 cases, VASP's barriers and energies differed from that code's by a mean 0.016 eV in r²SCAN+rVV10 (1.4% of their mean size), by 0.009 eV or less in HSE06-D3(BJ) and RPBE (under 1%), and by 0.031 eV in rev-vdW-DF2 (3%). In the 38 quickest of 64 cases that were repeated whole, r²SCAN+rVV10's values differed by a median 0.013 eV (1%). But three of those searches ended with another path or site, and had values up to fourfold, or 1.5 eV, apart.", "In our DFT code, a finer k-mesh moved barriers and reaction energies by under 0.01 eV on average (under 1%), and by 0.17 eV at most.", "Energies are electronic ones, extrapolated to no smearing, with no zero-point, thermal or entropy terms and no spin–orbit coupling. They hold for this slab and coverage, and the slab's size wasn't varied for this case."], "values": [{"quantity": "adsorption energy", "definition": "The energy with the molecule in the lowest place that was found, less that of the surface and the molecule apart, so it's negative where it binds. No path from the gas was calculated.", "eV": {"r²SCAN+rVV10": -1.22, "HSE06-D3(BJ)": -1.51, "rev-vdW-DF2": -1.19, "RPBE": -0.34}, "agreement": "The slab's 3 methods with dispersion agree on the sign, and span 0.32 eV, or 26% of r²SCAN+rVV10's value. RPBE, without dispersion, has the same sign as r²SCAN+rVV10."}], "notes": ["HSE06-D3(BJ)'s exact exchange is on VASP's coarser grid (PRECFOCK = Fast). "], "states": {"about": "All of these are r²SCAN+rVV10's, unless a key names another method. An atom's number is its place in the cell, and a bonded neighbour is any atom within about 1.3 times the sum of the covalent radii, which at a saddle can be a mere contact. A slab's gap and edges are those of the whole thin slab at its k-points, surface states and underside included, so they aren't the material's own. Those points omit Γ, so they can overstate even the slab's gap, and serve only to compare states. Where a molecule has no bound empty level, its LUMO is a state of its box. The dipole is the whole cell's, and is positive where its positive end is on top. Bader's charges are left out where their basins were doubtful, and on a slab with covalent bonds between like atoms, where their signs can mislead. Hirshfeld's are on another scale, and are usually several times smaller. ", "each": [{"state": "the surface", "formula": "In₃₀P₃₀H₁₂", "forms_relaxed_by_dft": 1, "gap_eV": {"r²SCAN+rVV10": 1.96, "HSE06-D3(BJ)": 2.37}, "band_edges_from_the_vacuum_eV": {"r²SCAN+rVV10": {"highest_filled": -5.62, "lowest_empty": -3.66}, "HSE06-D3(BJ)": {"highest_filled": -5.83, "lowest_empty": -3.46}}, "dipole_e_Å": -0.01}, {"state": "P₂ in the gas", "formula": "P₂", "bonded_neighbours_Å": {"P1": "P2 1.89", "P2": "P1 1.89"}, "hirshfeld_charges_e": {"P1": 0.0, "P2": 0.0}, "homo_lumo_gap_eV": {"r²SCAN+rVV10": 4.05, "HSE06-D3(BJ)": 4.72}}, {"state": "P₂ on the surface", "formula": "In₃₀P₃₂H₁₂", "forms_relaxed_by_dft": 11, "bonded_neighbours_Å": {"P73": "P74 2.15, P4 2.24, In2 2.86", "P74": "P73 2.15, P13 2.31, In1 2.52"}, "hirshfeld_charges_e": {"P73": -0.09, "P74": -0.08}, "gap_eV": {"r²SCAN+rVV10": 1.64, "HSE06-D3(BJ)": 2.03}, "band_edges_from_the_vacuum_eV": {"r²SCAN+rVV10": {"highest_filled": -5.34, "lowest_empty": -3.7}, "HSE06-D3(BJ)": {"highest_filled": -5.53, "lowest_empty": -3.5}}, "dipole_e_Å": -0.07, "positions_Å": "In1 -0.06 -0.84 15.91; In2 3.77 0.01 15.59; P4 2.21 4.04 15.67; P13 0.06 1.52 13.78; P73 2.20 2.09 16.77; P74 0.20 1.66 16.08"}]}, "run_times": ["relaxations with the learned potential PET-MAD and D3(BJ), 2 runs (74 atoms): 84 to 92 s each on 8 vCPUs (Intel Xeon).", "r²SCAN+rVV10 relaxation in VASP, with the learned potential PET-MAD choosing the steps, 12 runs (72 to 74 atoms): 552 to 1,932 s each on 32 vCPUs (AMD EPYC, Intel Xeon).", "r²SCAN+rVV10 single point in VASP, after a rough start in RPBE, 12 runs (72 to 74 atoms): 425 to 2,006 s each on 32 vCPUs (AMD EPYC, Intel Xeon).", "rev-vdW-DF2 single point in VASP, after a rough start in RPBE, 2 runs (72 to 74 atoms): 276 to 363 s each on 32 vCPUs (AMD EPYC).", "RPBE single point in VASP, after a rough start in RPBE, 2 runs (72 to 74 atoms): 230 to 266 s each on 32 vCPUs (AMD EPYC).", "HSE06-D3(BJ) single point in VASP, after a rough start in RPBE, 2 runs (72 to 74 atoms): 1,704 to 5,430 s each on 32 vCPUs (AMD EPYC).", "r²SCAN+rVV10 relaxation of a molecule in VASP, with the learned potential PET-MAD choosing the steps (2 atoms): 92 s on 8 vCPUs (AMD EPYC).", "r²SCAN+rVV10 single point of a molecule in VASP, after a rough start in RPBE (2 atoms): 86 s on 8 vCPUs (Intel Xeon).", "rev-vdW-DF2 single point of a molecule in VASP, after a rough start in RPBE (2 atoms): 79 s on 8 vCPUs (AMD EPYC).", "RPBE single point of a molecule in VASP, after a rough start in RPBE (2 atoms): 42 s on 8 vCPUs (AMD EPYC).", "HSE06-D3(BJ) single point of a molecule in VASP, after a rough start in RPBE (2 atoms): 26 s on 8 vCPUs (AMD EPYC)."]}